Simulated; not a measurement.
{"formula": "BaPdGaGe2", "space_group": "I-4m2", "property": "Bader charges", "method": {"name": "r²SCAN, with Bader's analysis of the density", "program": "our DFT code", "known_error": "In our tests on over 100 crystals, our DFT code's and VASP's mean charges of an element differed by 0.01 e in the median, and by about 0.3 e at most, in perchlorates, where our DFT code's match a calculation with all the electrons."}, "notes": ["A Bader charge is not an oxidation state: in a salt it's usually smaller, and in an alloy it also counts how the atoms share the space.", "Our own script averages the atoms' charges, and gives any maximum of the density on a bond between two like atoms of a non-metal or metalloid to those atoms.", "Electrons between the atoms, as in an electride, count as an atom's unless the density has a maximum there."], "structure": {"cell": {"a": 4.45, "c": 10.941}, "sites": [["Ba", "2a", 0, 0, 0], ["Pd", "2c", 0, 0.5, 0.25], ["Ga", "2d", 0, 0.5, 0.75], ["Ge", "4e", 0, 0, 0.3745]], "relaxed_in": "r²SCAN", "starting_structure": "a calculated one from the Alexandria database"}, "values": {"mean_charges_e": {"Ba": 1.23, "Pd": -0.59, "Ga": 0.17, "Ge": -0.41}, "mean_basin_volumes_Å3": {"Ba": 25.2, "Pd": 21.6, "Ga": 17.8, "Ge": 21.9}}, "ground_state": {"method": "r²SCAN", "program": "our DFT code", "energy_above_hull_meV_per_atom": 76, "magnetic_order": "none"}, "run_times": {"this_property": ["Our DFT code, r²SCAN single point with Bader charges (5 atoms, 864 k-points): 16 s on 4 vCPUs (AMD EPYC)."]}}